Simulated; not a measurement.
{"formula": "La3CuAl3Sn2", "space_group": "P-62m", "property": "relaxed structure and formation energy", "method": {"name": "r²SCAN", "program": "dft", "known_error": "On alloys and other crystals with few anions or none in our tests, it missed measured formation enthalpies by 0.05 eV per atom and volumes by 1.5% on average. Its competing phases and elements may have used any of our builds. Put on one zero, their energies agreed within 0.13 meV per atom in nine of ten, but about one magnetic run in fifty ended in another state."}, "notes": ["A learned potential took the relaxation's first steps, and DFT finished it. No distortion of lower symmetry was looked for, except any that an order of spins or orbitals brings, so the crystal may be unstable against one.", "The values with spin–orbit coupling rest on a further run, with no atom moved. All the others leave it out.", "The hull is built from a list of measured and predicted phases of these elements, in the same method. Most of those were relaxed by a learned potential and then loosely by DFT, which in a few left the potential's cell as it was.", "In our tests the cohesive energies of 22 transition metals missed by 0.4 eV per atom on average, and a compound carries its elements' errors in proportion.", "The states at the Fermi level are averaged over about 0.1 eV.", "The formation energy is relative to double hcp La, fcc Cu, fcc Al and grey Sn.", "Our list of phases has no other structure of this formula, so none was compared.", "r²SCAN puts grey tin, the reference for Sn, about 0.1 eV per atom too far below white tin, the metal (against the real difference in Mehl et al., arXiv:2010.07168). So a metal's formation energy can be about 0.1 eV too high for each Sn atom, as our fit to measured intermetallics also finds, with a wide scatter. That changes its energy above the hull only where elemental Sn is a competing phase."], "values": {"formation_energy_eV_per_atom": -0.601, "energy_above_hull_meV_per_atom": 93, "cohesive_energy_eV_per_atom": 4.27, "band_gap_eV": 0.0, "states_at_fermi_level_per_eV_per_atom": 0.45, "unenhanced_sommerfeld_coefficient_mJ_per_K2_per_mol_of_atoms": 1.05, "density_g_per_cm3": 5.91, "volume_Å3_per_atom": 24.95, "magnetic_order": "none", "formation_energy_with_spin_orbit_eV_per_atom": -0.604, "band_gap_with_spin_orbit_eV": 0.0, "states_at_fermi_level_with_spin_orbit_per_eV_per_atom": 0.45, "dimensions_of_bonding": 3, "is_polar": false, "nearest_neighbours_Å": {"Cu–Al": 2.78, "La–Cu": 2.94, "Al–Sn": 3.08}, "neighbours": {"La": "1 Cu at 2.94 Å, 4 Sn at 3.26 Å and 6 Al (4 at 3.40 and 2 at 3.77 Å)", "Cu": "6 Al at 2.78 Å and 3 La at 2.94 Å", "Al": "2 Cu at 2.78 Å, 2 Al at 2.82 Å, 2 Sn at 3.08 Å and 6 La (4 at 3.40 and 2 at 3.77 Å)", "Sn": "3 Al at 3.08 Å and 6 La at 3.26 Å"}, "lowest_mixture_of_other_formulas": [{"formula": "LaCuAl3", "space_group": "I4mm", "share_of_atoms": 0.556, "formation_energy_eV_per_atom": -0.513, "structure_is_from": "the Materials Project"}, {"formula": "LaSn", "space_group": "Cmcm", "share_of_atoms": 0.444, "formation_energy_eV_per_atom": -0.919, "structure_is_from": "the Materials Project"}], "energy_above_that_mixture_meV_per_atom": 93}, "structure": {"cell": {"a": 7.591, "c": 4.5}, "sites": [["La", "3f", 0.3873, 0, 0], ["Cu", "1a", 0, 0, 0], ["Al", "3g", 0.7858, 0, 0.5], ["Sn", "2d", "1/3", "2/3", 0.5]], "relaxed_in": "r²SCAN", "before_relaxation": {"source": "a guess, made by putting other elements into a known structure and scaling its cell", "space_group": "P-62m", "cell": {"a": 7.58, "c": 4.533}, "sites": [["La", "3f", 0.4031, 0, 0], ["Cu", "1a", 0, 0, 0], ["Al", "3g", 0.7691, 0, 0.5], ["Sn", "2d", "1/3", "2/3", 0.5]]}}, "notes_on_the_results": {"notes": ["No lower state came from starting with parallel or opposed spins."]}, "run_times": {"relaxation_and_ground_state": ["The learned potential PET-MAD, first guess at the structure, which DFT may not use (9 atoms): 14 s on 4 vCPUs (AMD EPYC).", "r²SCAN single point, 9 runs: from 10 s (9 atoms, 45 k-points, spin-polarised) to 40 s (18 atoms, 100 k-points, spin-polarised, light settings) on 4 vCPUs (AMD EPYC), summing to 3.4 min.", "r²SCAN single point, 3 runs (18 atoms, spin-polarised, light settings): from 22 s (100 k-points) to 33 s (144 k-points) on 16 vCPUs (AMD EPYC), summing to 84 s.", "r²SCAN relaxation (9 atoms, 200 k-points, 5 steps): 27 s on 4 vCPUs (AMD EPYC).", "r²SCAN relaxation (9 atoms, 539 k-points, 4 steps): 12 s on 16 vCPUs (AMD EPYC).", "r²SCAN single point with band energies (9 atoms, 243 k-points, bands at 116 k-points): 15 s on 16 vCPUs (AMD EPYC).", "r²SCAN single point with density of states (9 atoms, 112 k-points, 896-point k-mesh for the density of states): 21 s on 4 vCPUs (AMD EPYC).", "r²SCAN+SOC single point with density of states (9 atoms, 112 k-points, 896-point k-mesh for the density of states): 28 s on 16 vCPUs (AMD EPYC).", "Together these used 55 vCPU-minutes."]}}